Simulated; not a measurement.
{"fragment": "CHC", "formula": "C2H", "face": "C54-TiSi₂(111)", "about": "Part of a network of reactions for the thermal atomic layer deposition of TiSi2 on itself. The slab was cut from the crystal at rev-vdW-DF2's lattice (a = 4.805, b = 8.267, c = 8.541 Å), and is 6.9 Å thick, with its lowest 42% of atoms held and Si outermost. In rev-vdW-DF2 it had the lowest surface energy of 26 endings of 9 low-index faces that aren't polar, each in its smallest cell, at chemical potentials midway between those of the film's equilibria with its two neighbouring solids. In rev-vdW-DF2's tests of this slab with Cl, CO and an adatom, a finer k-mesh than the energies' moved an energy of adsorption by up to 0.01 eV (1.1%), a wider cell (where the site was the same) by 0.006 eV (0.5%), and more held layers by 0.04 eV (3.5%), where the percentages are of those energies' mean size. The film is taken to be this form of the crystal, though it may grow in another, or be amorphous.", "method": "Plane-wave PAW DFT. rev-vdW-DF2 made the structures and vibrations, from starts that learned potentials proposed, and r²SCAN+rVV10, optB88-vdW and RPBE are single points on those structures. optB88-vdW is close kin to rev-vdW-DF2, so their agreement shows little, and RPBE has no dispersion, so it binds large fragments too weakly. A star marks what is adsorbed. Each fragment is alone in its cell on a clean face, where a film that grows is crowded and rough. Energies are electronic, with no zero-point energy unless they say so. The slab is Ti24Si48, with its lowest 30 atoms held, in a cell of 1.36 nm² by 22.5 Å, with a dipole correction. Its k-mesh is 2×2 shifted for structures and 3×3 for energies, which are extrapolated from a Gaussian smearing of 0.2 eV. Each energy had a search for lower electronic states. rev-vdW-DF2's also tested for a magnet, and the other methods have spin only where it found one. Free molecules and solids were relaxed in rev-vdW-DF2 too, in cells and meshes of their own, and each method has one cutoff for them and the slab. Atoms count as bonded within 1.22 times the sum of their covalent radii plus 0.1 Å, and hollows of different stacking aren't told apart. Wavenumbers are with the slab held still, so by the reduced mass the stretch of a bond to one of its atoms is too low, by up to about half where that atom is much the lighter.", "search": "The learned potential PET-MAD relaxed 40 starts, which were made by docking it at random sites. It then tried 16 changes to the lowest. Another learned potential relaxed 96 more starts. DFT relaxed 5 of the proposed structures.", "known_errors": ["Against 9 binding energies of H, O and small molecules on Ru, Rh and Ir, derived from measurements, the mean absolute error was 0.33 eV (29% of the mean size) in rev-vdW-DF2, 0.49 (43%) in r²SCAN+rVV10, 0.33 (29%) in optB88-vdW and 0.29 (25%) in RPBE. In rev-vdW-DF2, all of them were too strong. RPBE's error is mostly that of NH₃ and two alkanes, which it binds too weakly or not at all. In rev-vdW-DF2, 7 differences between them of over 0.2 eV (0.61 on average) were 25% off, and 100% had the right sign. So rev-vdW-DF2 missed our pass mark (0.2 eV and 25%, with differences under 50% off and 85% right in sign). Trends between faces are barely tested. No measured case had a halogen, a precursor or a large ligand, or was on Mo or a compound.", "A random 75 early fragments were searched again, about three times as hard and from another seed. In rev-vdW-DF2 that found a state over 0.1 eV lower (3% of a mean formation energy) in 6 of them, by at most 0.8 eV. The larger ones among them had had about 50 to 65 starts on PET-MAD, where later ones have 112."], "formation_energy_eV": {"reaction": "2 CH4(g) → CHC* + 3.5 H2(g)", "rev-vdW-DF2": 2.88, "r²SCAN+rVV10": 3.32, "optB88-vdW": 2.93, "RPBE": 3.68, "range": "0.80 eV, 25% of their mean size (0.44 eV without RPBE)", "signs": "agree"}, "in_rev-vdW-DF2": {"bonded": "C to 2 Si and 2 Ti; C to 1 Si and 2 Ti", "bonds_to_the_slab_Å": {"C1–Si(s)": [1.94, 1.94], "C1–Ti(s)": [2.22, 2.37], "C2–Si(s)": [1.98], "C2–Ti(s)": [2.39, 2.54]}, "own_bonds_Å": {"C1–C2": 1.48, "C2–H3": 1.1}, "bader_charge_e": -2.46, "bader_charges_e": {"C1": -1.6, "C2": -0.89, "H3": 0.04}, "work_function_eV": {"clean": 4.68, "with_it": 4.6}, "d_band_centre_of_the_bonded_atoms_when_clean_eV": 1.1, "largest_move_of_a_slab_atom_Å": 0.51, "wavenumbers_cm-1": "279 357 459 493 589 781 1003 1102 2927", "poses_and_their_eV_above_it_on_the_structures_mesh": [["C to 2 Si and 2 Ti; C to 1 Si and 2 Ti", 0.0], ["C to 2 Si and 3 Ti; C to 1 Si and 2 Ti", 0.35], ["C to 1 Si and 2 Ti; C to 1 Si and 1 Ti", 0.35], ["C to 2 Si and 1 Ti; C to 1 Si and 1 Ti", 0.38], ["C to 2 Si and 2 Ti; C to 1 Si and 1 Ti", 0.45]], "structure_Å": "C1 0.00 0.00 0.11; C2 1.45 -0.15 0.34; H3 1.87 0.48 1.14; Ti(s) 0.86 0.69 -1.81; Ti(s) -2.11 -0.07 -0.96; Si(s) -0.30 -1.72 -0.72; Si(s) -0.67 1.81 0.23; Ti(s) 3.60 -0.06 -1.00; Si(s) 2.14 -1.98 0.09"}, "run_times": ["a search for a fragment's poses with the learned potential PET-MAD (75 atoms): 158 s on 16 vCPUs (AMD EPYC).", "relaxations with a learned potential, and not DFT (75 atoms): 13 s on one shared H100.", "rev-vdW-DF2 relaxation of a slab, 6 runs (72 to 75 atoms): 25 to 92 s each on 16 vCPUs (AMD EPYC).", "rev-vdW-DF2 single point on a slab, with a search for lower electronic states, 3 runs (72 to 75 atoms): 15 to 177 s each on 16 vCPUs (AMD EPYC).", "r²SCAN+rVV10 single point on a slab, with a search for lower electronic states, 2 runs (72 to 75 atoms): 68 to 95 s each on 16 vCPUs (AMD EPYC).", "optB88-vdW single point on a slab, with a search for lower electronic states, 2 runs (72 to 75 atoms): 23 to 55 s each on 16 vCPUs (AMD EPYC).", "RPBE single point on a slab, with a search for lower electronic states, 2 runs (72 to 75 atoms): 31 to 55 s each on 16 vCPUs (AMD EPYC).", "rev-vdW-DF2 force constants of an adsorbate by finite differences in the DFT code (75 atoms): 226 s on 16 vCPUs (AMD EPYC)."]}